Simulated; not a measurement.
{"formula": "KReO4", "space_group": "I4_1/a", "property": "electronic permittivity and Born charges", "method": {"name": "HSE06 perturbation theory, with the ions held, on the structure from r²SCAN", "program": "dft", "known_error": "In our tests of HSE06 on 19 crystals without moments, the electronic permittivity was typically 2% from the measured one, and at worst 35% too low."}, "notes": ["The indices and the reflectance, at normal incidence, hold well below the gap and above the vibrations, and the polarisability is by Clausius and Mossotti's relation. A single permittivity is a mean over directions, and the single index and the reflectance follow from the mean electronic permittivity. The principal indices are listed lowest first, and the birefringence is their spread.", "Tensors have x along a and y in the plane of a and b, and a Born tensor is that of the atom at its site's listed position, with a row for each direction of the field.", "The structure's stability wasn't tested in HSE06.", "The values leave out spin–orbit coupling.", "The remaining notes are on the crystal's structure and ground state.", "The gap in r²SCAN is typically 20 to 30% too narrow, by our tests."], "structure": {"origin_choice": 2, "cell": {"a": 5.699, "c": 12.495}, "sites": [["K", "4a", 0, 0.25, 0.125], ["Re", "4b", 0, 0.25, 0.625], ["O", "16f", 0.1244, 0.0336, 0.7039]], "relaxed_in": "r²SCAN", "starting_structure": "a measured one from the Crystallography Open Database"}, "values": {"electronic_permittivity": 2.59, "refractive_index": 1.61, "principal_refractive_indices": [1.597, 1.597, 1.635], "birefringence": 0.037, "reflectance_below_the_gap": 0.055, "electronic_polarisability_Å3_per_formula_unit": 8.4, "electronic_permittivity_tensor": [[2.55, 0, 0], [0, 2.55, 0], [0, 0, 2.67]], "born_charges_e": [{"site": "K", "mean": 1.36, "tensor": [[1.39, -0.06, 0], [0.06, 1.39, 0], [0, 0, 1.29]]}, {"site": "Re", "mean": 3.59, "tensor": [[3.4, 0.14, 0], [-0.14, 3.4, 0], [0, 0, 3.98]]}, {"site": "O", "mean": -1.24, "tensor": [[-0.96, 0.5, -0.51], [0.54, -1.43, 0.64], [-0.47, 0.73, -1.32]]}]}, "measured": ["Measured: refractive index 1.643 (tetragonal, at 589 nm)."], "ground_state": {"method": "r²SCAN", "program": "dft", "energy_above_hull_meV_per_atom": 0, "magnetic_order": "none"}, "notes_on_the_results": {"notes": ["The remaining notes are on the crystal's structure and ground state.", "An estimate puts this formula's other structure higher. It rests on a stored DFT result in the DFT code's r²SCAN+rVV10, shifted by a fit to the scale of the DFT code's r²SCAN. Only the shift depends on a structure that a learned potential relaxed."]}, "run_times": {"this_property": ["HSE06 single point (12 atoms, 16 k-points): 9 s on 16 vCPUs (AMD EPYC).", "HSE06 DFPT permittivity and Born charges with their ground state (12 atoms, 16 k-points, further k-points of its own for the field's response): 30 s on 16 vCPUs (AMD EPYC).", "Together these used 10 vCPU-minutes."]}}